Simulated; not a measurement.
{"formula": "Pb3In2Cl8", "space_group": "C2/m", "property": "spin–orbit splittings at the band edges", "method": {"name": "r²SCAN with spin–orbit coupling", "program": "dft", "known_error": "In our tests on 11 semiconductors with no atom heavier than tellurium, r²SCAN's split-off energies were typically 5% under the measured ones (in Carrier and Wei, arXiv:cond-mat/0403409), while its gaps are usually too narrow, and its spin splittings have had only one test against measurement (Sakano et al., arXiv:1205.3005)."}, "notes": ["The bands, and so the gap, were made self-consistent with spin–orbit coupling, with no atom moved.", "The crystal has an inversion, which with time reversal keeps every level twofold, so no band's spins are split.", "The remaining notes are on the crystal's structure and ground state.", "Without spin–orbit coupling, the gap in r²SCAN+rVV10 of a halide of Tl or Pb is typically about 10% too narrow.", "With spin–orbit coupling a gap in r²SCAN+rVV10 is usually too narrow, so it needn't be nearer the real one than the gap without."], "structure": {"cell": {"a": 14.33, "b": 8.518, "c": 7.27, "beta": 89.73}, "sites": [["Pb", "2a", 0, 0, 0], ["Pb", "4h", 0, 0.2576, 0.5], ["In", "4i", 0.2802, 0, 0.9965], ["Cl", "4i", 0.1117, 0, 0.3327], ["Cl", "4i", 0.385, 0, 0.6462], ["Cl", "8j", 0.1111, 0.2431, 0.8296]], "relaxed_in": "r²SCAN+rVV10", "starting_structure": "a calculated one from the Alexandria database"}, "values": {"r²SCAN_gap_without_the_coupling_eV": 2.46, "r²SCAN_gap_with_the_coupling_eV": 2.05, "valence_top_at": "Γ", "conduction_bottom_at": "Γ", "valence_spin_splitting_meV": 0, "valence_spin_splitting_coefficient_α_eV_Å": 0, "conduction_spin_splitting_meV": 0, "conduction_spin_splitting_coefficient_α_eV_Å": 0}, "ground_state": {"method": "r²SCAN+rVV10", "program": "dft", "energy_above_hull_meV_per_atom": 100, "magnetic_order": "none"}, "notes_on_the_results": {"notes": ["Without the coupling, neither edge is a threefold level that lies clear of the other bands, so no split-off energy is given."]}, "run_times": {"this_property": ["r²SCAN single point, 2 runs (13 atoms): 12 s (24 k-points) and 31 s (90 k-points) on 4 vCPUs (Intel Xeon).", "r²SCAN single point with band energies (13 atoms, 24 k-points, bands at 65 k-points): 13 s on 16 vCPUs (Intel Xeon).", "r²SCAN single point with band energies (13 atoms, 24 k-points, bands at 5 k-points): 14 s on 4 vCPUs (Intel Xeon).", "r²SCAN+SOC single point with band energies (13 atoms, 24 k-points, with a search for the band edges over many further k-points): 15 s on 16 vCPUs (Intel Xeon).", "Together these used 11 vCPU-minutes."]}}